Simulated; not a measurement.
{"formula": "Ni6IrCu", "space_group": "P4/mmm", "property": "magnetic moments under pressure", "method": {"name": "r²SCAN, from cells of slightly less and more volume with the shape and atoms relaxed, at 0 K", "program": "dft", "known_error": "In our tests of r²SCAN on three strongly magnetic metals, the net moment's fall with pressure was within 12% of the measured one in two of them, but three times too small in YFe₂, and in 29 crystals whose d ln m/d ln V was 1 or more, another meta-GGA found no magnetic order in half, and typically differed by a factor of two in the rest."}, "notes": ["The values leave out spin–orbit coupling.", "The remaining notes are on the crystal's structure and ground state.", "The magnetic orders were compared without spin–orbit coupling, which is strong on Ir, and can change which is lowest.", "r²SCAN can give a metal moments that are too large, or that the real one lacks, and can choose the wrong order."], "values": {"log_moment_slope_with_log_volume": 0.98, "hydrostatic_bulk_modulus_GPa": 222}, "structure": {"cell": {"a": 3.564, "c": 7.044}, "sites": [["Ni", "1a", 0, 0, 0], ["Ni", "1b", 0, 0, 0.5], ["Ni", "4i", 0, 0.5, 0.255], ["Ir", "1c", 0.5, 0.5, 0], ["Cu", "1d", 0.5, 0.5, 0.5]], "relaxed_in": "r²SCAN", "starting_structure": "a calculated one from the Alexandria database"}, "ground_state": {"method": "r²SCAN", "program": "dft", "energy_above_hull_meV_per_atom": 27, "magnetic_order": "ferromagnetic"}, "notes_on_the_results": {"notes": ["With 2% less and more volume (steps of 0.02 in ln V), and the shape and atoms relaxed, in the same magnetic order, the pressure changes by +4.67 and −4.23 GPa, which is a bulk modulus of 222 GPa. Each 1% of volume changes a by 0.33% and c by 0.33%.", "The integral of the spin density's size, which is 0.77 μB per atom, changes by −2.01% when squeezed and by +1.93% when stretched, so d ln m/d ln V is 0.98. The net moment changes by −0.084 and +0.078 μB per formula unit."]}, "run_times": {"this_property": ["r²SCAN relaxation in a fixed cell, 7 runs (8 atoms, 968 k-points, spin-polarised): from 11 s to 51 s (both of those: 3 steps) on 16 vCPUs, summing to 2.9 min."]}}